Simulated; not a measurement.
{"formula": "MgZnSe2", "space_group": "P-4m2", "property": "a dopant's or impurity's charge states, levels and formation energy", "of": {"defect": "Ge on Zn's site"}, "series": ["Guests on Zn's site in MgZnSe2 (P-4m2)", "Ge on Zn's site in different crystals"], "results": {"r²SCAN+rVV10": {"method": {"name": "r²SCAN+rVV10 supercell at one k-point, searched from several starting structures in PBEsol, corrected for its size, and set against HSE06's band edges, with the energies of the states that are stable or nearly so from a larger supercell of 96 atoms", "program": "VASP 6.6.1 for the supercells and the alignment of the band edges, and our DFT code for the host's permittivities, gap in HSE06 and competing phases, with our own scripts for the search, the relaxations and the size correction", "known_error": "As it's run here, against 16 measured levels of s and p elements on a site (12 in Si or Ge), this method was 0.09 eV off on average, or 7% of the gap (34% at worst), where guessing mid-gap is 31% off. That passed our mark. It gave no value for 2 more. The tests of the method as it's run here weren't blind: the calculation, and our rules for which values count, were refined after results on those cases had been seen, though nothing was fitted to them. Formation energies were checked only for 8 interstitial 3d metals in Si, and were 0.43 eV (16%) from measured ones on average, and mostly too low.", "formation_energies": "They are VASP's, all raised by 0.04 eV, which is our DFT code's difference from it on single points at a charge of 0, each with its own elements. That is because VASP's PAW files here are lighter."}, "values": {"host_band_gap_in_HSE06_eV": 2.94, "stable_charges": [2, 1, 0], "transition_levels": [{"charges": "+2/+1", "above_valence_band_eV": 1.1, "below_conduction_band_eV": 1.84}, {"charges": "+1/0", "above_valence_band_eV": 1.43, "below_conduction_band_eV": 1.52}], "formation_energy_with_fermi_level_at_valence_band_top_eV": {"+2": -1.44, "+1": -0.34, "0": 1.09, "-1": 4.33}, "formation_energy_with_fermi_level_in_mid_gap_eV": 1.09, "growth_for_these_energies": {"favours_the_defect": "most", "chemical_potentials_from_elements_at_0_K_eV": {"Ge": 0.0, "Zn": -1.13}, "in_equilibrium_with": ["the phases into which the crystal would decompose, in its place", "elemental Ge", "solid ZnSe from the Materials Project", "solid Mg₂GeSe₄ from the Materials Project", "solid MgSe from the Materials Project"]}, "unpaired_electrons": {"+2": 0, "+1": 1, "0": 0}}, "bader_charges": {"method": "Bader's partition of r²SCAN+rVV10's density in our DFT code, on VASP's structures and spins, in units of e. They are usually much smaller than formal charges.", "by_the_cell's_charge": {"+2": {"guest": 1.1, "atom_that_it_replaces": 0.85, "nearest_neighbours": [{"element": "Se", "count": 4, "mean_charge": -1.0, "in_the_perfect_crystal": -1.25}]}, "+1": {"guest": 0.86, "atom_that_it_replaces": 0.85, "nearest_neighbours": [{"element": "Se", "count": 4, "mean_charge": -1.09, "in_the_perfect_crystal": -1.25}]}, "0": {"guest": 0.74, "atom_that_it_replaces": 0.85, "nearest_neighbours": [{"element": "Se", "count": 4, "mean_charge": -1.22, "in_the_perfect_crystal": -1.25}]}}}, "second_code": {"method": "Our DFT code repeated the stable states in r²SCAN+rVV10 as single points on VASP's structures and spins, with its own PAW files and its own energies of the elements. It then searched each for a lower electronic state, with the spin free and the atoms held. The structures, the band edges, any change in a larger supercell and any hydrogen-like estimate are taken from the first calculation, so those aren't checked.", "levels_above_valence_band": {"(+2/+1)": {"VASP_eV": 1.1, "dft_eV": 1.13, "difference_as_percent_of_the_gap": 0.8}, "(+1/0)": {"VASP_eV": 1.43, "dft_eV": 1.45, "difference_as_percent_of_the_gap": 0.8}}, "formation_energy_from_the_elements_in_mid_gap": {"VASP_eV": 2.18, "dft_eV": 2.22, "difference_as_percent": 1.8}, "search_by_charge": {"+2": "It found no state more than 0.05 eV lower.", "+1": "It found no state more than 0.05 eV lower.", "0": "It found no state more than 0.05 eV lower."}}, "g0w0": {"method": "Our DFT code ran G₀W₀ from r²SCAN, without spin–orbit coupling, on the host's own cell, with a k-mesh of 4×4×3, and on the defect's closed shells, with the supercell's 48 sites and one k-point. A closed shell's quasiparticle gives the level with the atoms held, and our own code corrects that for the cell's size, taking its charge as a point. VASP's energy of the relaxation that follows is added where an electron leaves, and subtracted where one arrives. A level that takes several electrons at once is the mean of its steps. These levels weren't converged in the cell's size or checked against measurements, and a d or f level can depend strongly on the functional from which G₀W₀ starts.", "host's_gap_eV": 3.52, "levels": {"(+2/+1)": {"r²SCAN+rVV10's_level_as_percent_of_HSE06's_gap": 38, "G₀W₀'s_level_above_its_valence_band_eV": 1.52, "as_percent_of_its_gap": 43, "steps": [{"from_charge": 2, "to_charge": 1, "G₀W₀'s_level_with_the_atoms_held_eV": 2.13, "r²SCAN+rVV10's_relaxation_energy_eV": 0.65, "change_in_a_larger_supercell_eV": 0.05}]}, "(+1/0)": {"r²SCAN+rVV10's_level_as_percent_of_HSE06's_gap": 49, "G₀W₀'s_level_above_its_valence_band_eV": 1.75, "as_percent_of_its_gap": 50, "steps": [{"from_charge": 0, "to_charge": 1, "G₀W₀'s_level_with_the_atoms_held_eV": 1.31, "r²SCAN+rVV10's_relaxation_energy_eV": 0.42, "change_in_a_larger_supercell_eV": 0.02}]}}}}, "HSE06": {"method": {"name": "HSE06 supercell at one k-point, with the atoms relaxed from where r²SCAN+rVV10 left them after a search in PBEsol, and corrected for its size, with r²SCAN+rVV10's changes of energy in a larger supercell of 96 atoms", "program": "Our DFT code, after the semilocal runs in VASP 6.6.1, with our own scripts for the search, the relaxations and the size correction", "known_error": "As it's run here, against 18 measured levels of s and p elements on a site (13 in Si or Ge), this method was 0.08 eV off on average, or 9% of the gap (36% at worst), and mostly too high, where guessing mid-gap is 32% off. That passed our mark. The tests of the method as it's run here weren't blind: the calculation, and our rules for which values count, were refined after results on those cases had been seen, though nothing was fitted to them."}, "values": {"host_band_gap_eV": 2.94, "stable_charges": [2, 1, 0], "transition_levels": [{"charges": "+2/+1", "above_valence_band_eV": 1.26, "below_conduction_band_eV": 1.68}, {"charges": "+1/0", "above_valence_band_eV": 1.48, "below_conduction_band_eV": 1.46}]}}, "DD-RSH-CAM": {"method": {"name": "DD-RSH-CAM supercell at one k-point, with the atoms relaxed from where r²SCAN+rVV10 left them after a search in PBEsol, and corrected for its size, with r²SCAN+rVV10's changes of energy in a larger supercell of 96 atoms", "program": "Our DFT code, after the semilocal runs in VASP 6.6.1, with our own scripts for the search, the relaxations and the size correction", "known_error": "As it's run here, against 16 measured levels of s and p elements on a site (13 in Si or Ge), this method was 0.10 eV off on average, or 10% of the gap (42% at worst), and mostly too high, where guessing mid-gap is 31% off. That passed our mark. It gave no value for 2 more. The tests of the method as it's run here weren't blind: the calculation, and our rules for which values count, were refined after results on those cases had been seen, though nothing was fitted to them."}, "values": {"host_band_gap_eV": 3.75, "stable_charges": [2, 1, 0], "transition_levels": [{"charges": "+2/+1", "above_valence_band_eV": 1.79, "below_conduction_band_eV": 1.96}, {"charges": "+1/0", "above_valence_band_eV": 1.99, "below_conduction_band_eV": 1.76}]}}}, "formation_energy_from_the_elements_in_mid_gap": {"about": "The guest comes from its element at 0 K, and any atom that it replaces returns to its own, so no compound limits their chemical potentials. The Fermi level is in the middle of HSE06's gap, and each method has its own lowest charge there. The elements have r²SCAN's structures and magnetic orders in each method, but for weak moments and moves worth under 0.05 eV, and any change that r²SCAN found in a larger supercell is added in each. Unless it's noted otherwise, the r²SCAN and rev-vdW-DF2 values are VASP's, shifted by our DFT code's difference from it on single points in r²SCAN. The HSE06 value comes from the same code and supercells as its levels, with no dispersion forces. The rev-vdW-DF2 value comes from single points in VASP on r²SCAN's structures and spins, at each charge within 0.5 eV of the lowest in r²SCAN. HSE06's and rev-vdW-DF2's formation energies haven't been checked against measurements. The charge in mid-gap is 0 in r²SCAN+rVV10, +1 in HSE06, 0 in rev-vdW-DF2.", "r²SCAN+rVV10": {"program": "VASP, shifted towards our DFT code", "charge": 0, "energy_eV": 2.22}, "HSE06": {"program": "our DFT code", "charge": 1, "energy_eV": 2.36, "by_charge_with_fermi_level_at_valence_band_top_eV": {"+2": -0.37, "+1": 0.89, "0": 2.37}}, "rev-vdW-DF2": {"program": "VASP, shifted towards our DFT code", "charge": 0, "energy_eV": 1.79}, "agreement": {"on_the_sign": "they agree", "spread_eV": 0.57, "spread_as_percent_of_the_mean_size": 27}}, "explaining_quantities": {"about": "These are for the first supercell, and the charges that came out stable, except those whose energy is only an estimate. Each functional relaxes from the last one's structure, and stops once it's predicted to gain under 8 meV more (16 in r²SCAN, after its first step), so distances may be a few hundredths of an Å off its own minimum, or still the last one's. One k-point can split bonds that should be equal, by as much as 6% for a soft centre in a narrow gap, and so a splitting of that size doesn't show a real distortion. A guest's move off its site may be false too. Orbitals are Kohn–Sham ones at the supercell's one k-point, which misses the band edges, and count from that functional's own valence-band top with no correction for the cell's charge, so they aren't transition levels. The nearest atoms needn't all be bonded.", "host_band_edges_on_r²SCAN+rVV10's_structure_with_the_mean_potentials_aligned": {"r²SCAN+rVV10": {"valence_band_top_eV": 0.0, "conduction_band_bottom_eV": 2.42}, "HSE06": {"valence_band_top_eV": -0.35, "conduction_band_bottom_eV": 2.6}}, "host_static_permittivity_in_r²SCAN_principal_values": [7.8, 8.1, 8.1], "r²SCAN+rVV10": {"moments_and_shares": "within VASP's atomic spheres", "nearest_atoms_of_the_replaced_atom_Å": {"Se": [2.47, 2.47, 2.47, 2.47]}, "by_charge": {"+2": {"nearest_atoms_Å": {"Se": [2.39, 2.38, 2.39, 2.39]}, "guest_off_its_site_Å": 0.01, "largest_move_of_a_host_atom_Å": 0.16, "the_cell's_moment_μB": 0, "highest_filled_orbital": {"eV": -0.32, "percent_on_the_guest": 0}, "lowest_empty_orbital": {"eV": 1.65, "percent_on_the_guest": 30}}, "+1": {"no_atom_moved_in_this_functional": true, "nearest_atoms_Å": {"Se": [2.55, 2.55, 2.55, 2.56]}, "guest_off_its_site_Å": 0.01, "largest_move_of_a_host_atom_Å": 0.1, "the_cell's_moment_μB": 1, "moment_on_the_guest_μB": 0.17, "highest_filled_orbital": {"eV": 0.96, "percent_on_the_guest": 26}, "lowest_empty_orbital": {"eV": 1.43, "percent_on_the_guest": 27}}, "0": {"no_atom_moved_in_this_functional": true, "nearest_atoms_Å": {"Se": [2.68, 2.68, 2.68, 2.69]}, "guest_off_its_site_Å": 0.02, "largest_move_of_a_host_atom_Å": 0.23, "the_cell's_moment_μB": 0, "highest_filled_orbital": {"eV": 1.11, "percent_on_the_guest": 24}, "lowest_empty_orbital": {"eV": 3.2, "percent_on_the_guest": 26}}}}, "HSE06": {"moments_and_shares": "Hirshfeld's and Voronoi's, in our DFT code", "nearest_atoms_of_the_replaced_atom_Å": {"Se": [2.47, 2.47, 2.47, 2.47]}, "by_charge": {"+2": {"no_atom_moved_in_this_functional": true, "nearest_atoms_Å": {"Se": [2.39, 2.39, 2.39, 2.39]}, "guest_off_its_site_Å": 0.01, "largest_move_of_a_host_atom_Å": 0.16, "the_cell's_moment_μB": 0, "highest_filled_orbital": {"eV": -0.35, "percent_on_the_guest": 0}, "lowest_empty_orbital": {"eV": 2.29, "percent_on_the_guest": 20}}, "+1": {"nearest_atoms_Å": {"Se": [2.52, 2.52, 2.52, 2.52]}, "guest_off_its_site_Å": 0.0, "largest_move_of_a_host_atom_Å": 0.09, "the_cell's_moment_μB": 1, "moment_on_the_guest_μB": 0.17, "highest_filled_orbital": {"eV": 1.29, "percent_on_the_guest": 20}, "lowest_empty_orbital": {"eV": 2.14, "percent_on_the_guest": 20}}, "0": {"no_atom_moved_in_this_functional": true, "nearest_atoms_Å": {"Se": [2.68, 2.68, 2.69, 2.69]}, "guest_off_its_site_Å": 0.02, "largest_move_of_a_host_atom_Å": 0.23, "the_cell's_moment_μB": 0, "highest_filled_orbital": {"eV": 1.24, "percent_on_the_guest": 17}, "lowest_empty_orbital": {"eV": 3.78, "percent_on_the_guest": 23}}}}, "DD-RSH-CAM": {"moments_and_shares": "Hirshfeld's and Voronoi's, in our DFT code", "nearest_atoms_of_the_replaced_atom_Å": {"Se": [2.48, 2.48, 2.48, 2.48]}, "by_charge": {"+2": {"nearest_atoms_Å": {"Se": [2.36, 2.36, 2.37, 2.37]}, "guest_off_its_site_Å": 0.01, "largest_move_of_a_host_atom_Å": 0.15, "the_cell's_moment_μB": 0, "highest_filled_orbital": {"eV": -0.36, "percent_on_the_guest": 0}, "lowest_empty_orbital": {"eV": 3.2, "percent_on_the_guest": 20}}, "+1": {"nearest_atoms_Å": {"Se": [2.5, 2.5, 2.5, 2.51]}, "guest_off_its_site_Å": 0.0, "largest_move_of_a_host_atom_Å": 0.08, "the_cell's_moment_μB": 1, "moment_on_the_guest_μB": 0.18, "highest_filled_orbital": {"eV": 1.58, "percent_on_the_guest": 20}, "lowest_empty_orbital": {"eV": 2.99, "percent_on_the_guest": 21}}, "0": {"nearest_atoms_Å": {"Se": [2.66, 2.66, 2.66, 2.67]}, "guest_off_its_site_Å": 0.02, "largest_move_of_a_host_atom_Å": 0.2, "the_cell's_moment_μB": 0, "highest_filled_orbital": {"eV": 1.51, "percent_on_the_guest": 18}, "lowest_empty_orbital": {"eV": 4.55, "percent_on_the_guest": 22}}}}}, "structure": {"host": {"relaxed_in": "r²SCAN+rVV10", "relaxed_by": "our DFT code", "cell": {"a": 4.081, "c": 5.816}, "sites": [["Mg", "1a", 0, 0, 0], ["Zn", "1c", 0.5, 0.5, 0.5], ["Se", "2g", 0, 0.5, 0.2628]], "starting_structure": "an ordered model of a disordered alloy, made by putting other elements into a structure from the Materials Project or the Crystallography Open Database and relaxing it with the learned potential PET-OMat"}, "defect_in_r²SCAN+rVV10": {"supercell_vectors_Å": [[-4.081, -8.161, -5.816], [4.081, -8.161, 5.816], [-8.161, 4.081, 5.816]], "the_16_nearest_atoms_from_the_guest_by_charge_Å": {"+2": [["Se", 1.98, 0.01, -1.33], ["Se", 0.0, -1.98, 1.32], ["Se", 0.0, 1.98, 1.33], ["Se", -1.99, 0.01, -1.33], ["Mg", 2.01, -2.09, -2.94], ["Mg", 2.09, -2.0, 2.95], ["Mg", 2.1, 2.0, 2.95], ["Mg", -2.1, -2.01, 2.94], ["Mg", -2.0, -2.1, -2.96], ["Mg", 2.01, 2.11, -2.94], ["Mg", -2.01, 2.11, -2.94], ["Mg", -2.1, 2.01, 2.96], ["Zn", 4.16, -0.01, 0.1], ["Zn", -4.15, 0.01, 0.1], ["Zn", 0.01, 4.17, -0.09], ["Zn", -0.01, -4.18, -0.11]], "+1": [["Se", -0.02, -2.12, 1.41], ["Se", -0.01, 2.12, 1.42], ["Se", 2.12, 0.0, -1.42], ["Se", -2.12, -0.01, -1.43], ["Mg", 2.07, -2.03, 2.94], ["Mg", 2.07, 2.04, 2.94], ["Mg", 2.04, -2.09, -2.94], ["Mg", 2.04, 2.09, -2.94], ["Mg", -2.09, -2.04, 2.95], ["Mg", -2.05, 2.08, -2.95], ["Mg", -2.09, 2.04, 2.95], ["Mg", -2.04, -2.08, -2.95], ["Zn", 4.15, 0.0, 0.06], ["Zn", -0.01, 4.15, -0.05], ["Zn", -4.16, -0.01, 0.04], ["Zn", 0.0, -4.16, -0.05]], "0": [["Se", -0.02, -2.23, 1.48], ["Se", -0.03, 2.23, 1.48], ["Se", -2.22, 0.0, -1.51], ["Se", 2.22, 0.0, -1.51], ["Mg", 2.05, -2.07, 2.92], ["Mg", 2.04, 2.08, 2.93], ["Zn", 4.14, 0.01, 0.01], ["Mg", -2.08, -2.06, 2.93], ["Zn", -0.03, 4.15, -0.03], ["Mg", 2.05, -2.07, -2.96], ["Zn", 0.01, -4.15, -0.02], ["Mg", -2.09, 2.08, 2.93], ["Mg", 2.06, 2.07, -2.96], ["Mg", -2.08, 2.06, -2.97], ["Mg", -2.09, -2.06, -2.96], ["Zn", -4.17, -0.01, -0.04]]}}}, "notes": {"on all the methods": ["Charges from +2 to −2 were calculated, in a supercell of 48 atoms whose images lie 10.8 Å apart. There, at one mean-value k-point, away from Γ, VASP relaxed 46 defect structures with PBEsol, and then, with r²SCAN+rVV10, the best at each charge that the defect held. A relaxation stops, often at its first step in the second functional, once it is predicted to gain under 4 meV more in the first or 8 meV in the second (16 after its first step), and that gain is counted. One that runs out of steps may have up to 50 meV left. The size correction (after Kumagai and Oba) uses a static permittivity of 7.8 to 8.1 by axis. Of the structures in PBEsol, 24 began from random distortions, at charges of +2, +1, 0 and −1. Where PBEsol left other forms near the best there, the lowest few were relaxed in r²SCAN+rVV10 too. Last, five in PBEsol began from the best structure of a nearby charge. That stage found no clearly lower state that is counted.", "Only the nearest neighbours are listed, so longer bonds may be left out.", "Every value leaves out spin–orbit coupling, which in r²SCAN+rVV10 narrows the host's gap by 0.12 eV (5%).", "The host was relaxed with its symmetry kept. On a coarser k-mesh that both codes took, VASP's gap with the supercell's PAW files differs from our DFT code's in HSE06 by −0.015 eV (−0.5%), and in DD-RSH-CAM by −0.023 eV (−0.6%).", "DD-RSH-CAM's share of exact exchange comes from the electronic permittivity in r²SCAN, and wasn't made self-consistent. Fitted to the screening in the random-phase approximation on r²SCAN's bands, its inverse range is 1.19 Å⁻¹.", "The search can still miss a lower structure. In 91 settled defects of a random sample, twelve further random starting structures at each charge that they held lowered the least energy at some Fermi level by over 0.1 eV in 11, in r²SCAN's first supercell. The median of those falls was 0.4 eV (17% of the gap), and the largest 1.9 eV. Counting unstable charges too, 27 of 424 states fell by over 0.1 eV. This record's values include no such further random structures.", "To scale any error here, 0.1 eV is 3.4% of this crystal's gap in HSE06. The tests and other runs of ours that the methods' notes cite mostly used earlier builds of the programs."], "on r²SCAN+rVV10": ["Aligned by the mean electrostatic potential, HSE06's valence-band top lies 0.35 eV below r²SCAN+rVV10's, and its conduction-band bottom 0.18 eV above r²SCAN+rVV10's, whose gap is 2.42 eV with the supercell's settings. Unless it is said below, a deep level stays put while those edges move, so its depth changes by that edge's shift.", "With r²SCAN+rVV10, VASP also relaxed the states that are stable or nearly so in a larger supercell, of 96 atoms whose images lie 14.2 Å apart, and corrected them likewise. That changed their energies by −0.06 eV at +2, −0.01 eV at +1, 0.00 eV at 0 and +0.04 eV at −1. The results include those changes, while the structures and the relaxation that follows a capture are the first cell's. Any other charge takes the change of the nearest one that was repeated.", "No negative state was found to be stable in the gap (though the crossing (0/−1) lies only 0.30 eV inside the conduction band).", "At a charge of +2, it has 4 Se at 2.39 Å, where Zn had 4 Se at 2.46 Å. At a charge of +1, with one unpaired electron and 89% of the atoms' spin on one Ge and four Se, it has 4 Se at 2.55 Å, where Zn had 4 Se at 2.46 Å. At a charge of 0, it has 4 Se at 2.68 Å, where Zn had 4 Se at 2.46 Å.", "These energies put the crystal 29 meV per atom above its competing phases of other formulas, which is within the functional's error, so it is taken as level with them, which narrows the chemical potentials' range or fixes them.", "Of that relaxation, 0.12 eV is the correction for the cell's size, mostly for the ions' polarisation beyond it. The motion and its forces are only those within the cell. By the forces that set off that motion, the phonons' mean energy is 25 meV, and so the Huang–Rhys factor is 18. That makes the band 0.25 eV wide at half its height in the cold, and 0.38 eV at 300 K. The two states' parabolas cross 0.60 eV up, which is the classical barrier to capture without light. Any error in HSE06's gap passes into these energies. Stiff modes rule the phonons' mean energy, so the Huang–Rhys factor is a lower bound. In our tests of an earlier version of this method in GaN, emission peaks were 0.15 to 0.9 eV too low, or 4 to 26% of its gap.", "With the Fermi level at the valence-band top, the formation energy is 8.11 eV at a charge of −2. By these runs that charge is never stable, and in a larger cell the defect may not keep it.", "With the Fermi level less than 0.72 eV above the valence-band top its energy is below zero, so it would form until it had pushed the Fermi level back.", "HSE06 often makes so wide a gap too narrow, by a few tenths of an eV or, in the widest, by over 2 eV, so levels may lie further from one edge or both than is given, and one just inside the true gap may be missed. The edges' error also passes into the formation energies of charged states, and of those with a shallow or localised carrier.", "The chemical potentials rest on energies at 0 K in r²SCAN+rVV10, by our DFT code, of the elements, the host and any competing phases, each relaxed within its symmetry and searched for lower magnetic states in small cells. Those phases were picked from lists of known and predicted crystals by earlier calculations and learned potentials' estimates, so one may have been missed. Unmeasured cells that seem to be only the host with a little of the guest weren't counted."], "on HSE06": ["Our DFT code then relaxed the perfect cell and five of the defect's structures in HSE06, on the same lattice but without dispersion forces. The perfect cell's atoms moved by up to 0.01 Å, which gained 0.00 eV, and the defect's structures were given the same moves beforehand. The valence-band top and the gap of 2.94 eV are HSE06's by our DFT code for the crystal's own cell, whose atoms were relaxed likewise, but on a k-mesh and with its symmetry kept. That hardly changed the gap.", "At each structure's end our DFT code searched for a lower electronic state, with the net spin free. The atoms were held in that search, so it can miss a state that is lower only once they have moved. For the states that count it found none more than 0.03 eV lower.", "With r²SCAN+rVV10, VASP also relaxed the states that are stable or nearly so in a larger supercell, of 96 atoms whose images lie 14.2 Å apart, and corrected them likewise. That changed their energies by −0.06 eV at +2, −0.01 eV at +1, 0.00 eV at 0 and +0.04 eV at −1. HSE06 wasn't run in that cell, and its energies at those charges are given the same changes. Any other charge takes the change of the nearest one that was repeated.", "No negative state was found to be stable in the gap (though the crossing (0/−1) lies only 0.38 eV inside the conduction band).", "Counting from the valence-band top, the study from r²SCAN+rVV10's energies, in the same gap, has (+2/+1) at 1.10 eV; (+1/0) at 1.43 eV.", "At a charge of +2, it has 4 Se at 2.39 Å, where Zn had 4 Se at 2.47 Å. At a charge of +1, with one unpaired electron and 78% of the atoms' spin on one Ge and four Se, it has 4 Se at 2.52 Å, where Zn had 4 Se at 2.47 Å. At a charge of 0, it has 4 Se at 2.68 Å, where Zn had 4 Se at 2.47 Å.", "The defect's own relaxation in HSE06 gained 0.00 eV at +2, 0.01 eV at +1, 0.00 eV at 0, 0.01 eV at −1 and 0.01 eV at −2.", "The atoms then move, by 3.4 amu^½ Å in mass-weighted distance, and give 0.50 eV to phonons, so the emission peaks at 0.98 eV. Of that relaxation, 0.11 eV is the correction for the cell's size, mostly for the ions' polarisation beyond it. The motion and its forces are only those within the cell. By the forces that set off that motion, the phonons' mean energy is 23 meV, and so the Huang–Rhys factor is 22. That makes the band 0.25 eV wide at half its height in the cold, and 0.39 eV at 300 K. The two states' parabolas cross 0.48 eV up, which is the classical barrier to capture without light. Any error in HSE06's gap passes into these energies. Stiff modes rule the phonons' mean energy, so the Huang–Rhys factor is a lower bound. This hybrid's light, as it's calculated here, wasn't checked against measurement.", "The charge +1 is stable by only 0.11 eV, which is within this method's error, so it may not be stable at all. HSE06 often makes so wide a gap too narrow, by a few tenths of an eV or, in the widest, by over 2 eV, so levels may lie further from one edge or both than is given, and one just inside the true gap may be missed."], "on DD-RSH-CAM": ["Our DFT code then relaxed the perfect cell and five of the defect's structures in DD-RSH-CAM, on the same lattice but without dispersion forces. The perfect cell's atoms moved by up to 0.02 Å, which gained 0.04 eV, and the defect's structures were given the same moves beforehand. The valence-band top and the gap of 3.75 eV are DD-RSH-CAM's by our DFT code for the crystal's own cell, whose atoms were relaxed likewise, but on a k-mesh and with its symmetry kept. That widened the gap by 0.01 eV. DD-RSH-CAM's share of exact exchange falls from 100% at short range to 19% at long range, which is the inverse of the crystal's electronic permittivity, and is half way between at 0.4 Å.", "At each structure's end our DFT code searched for a lower electronic state, with the net spin free. The atoms were held in that search, so it can miss a state that is lower only once they have moved. For the states that count it found none more than 0.03 eV lower.", "With r²SCAN+rVV10, VASP also relaxed the states that are stable or nearly so in a larger supercell, of 96 atoms whose images lie 14.2 Å apart, and corrected them likewise. That changed their energies by −0.06 eV at +2, −0.01 eV at +1, 0.00 eV at 0 and +0.04 eV at −1. DD-RSH-CAM wasn't run in that cell, and its energies at those charges are given the same changes. Any other charge takes the change of the nearest one that was repeated.", "No negative state was found to be stable in the gap (though the crossing (0/−1) lies only 0.01 eV inside the conduction band).", "Counting from the valence-band top, the study from r²SCAN+rVV10's energies, in HSE06's gap of 2.9 eV, has (+2/+1) at 1.10 eV; (+1/0) at 1.43 eV.", "At a charge of +2, it has 4 Se at 2.36 Å, where Zn had 4 Se at 2.47 Å. At a charge of +1, with one unpaired electron and 79% of the atoms' spin on one Ge and four Se, it has 4 Se at 2.50 Å, where Zn had 4 Se at 2.47 Å. At a charge of 0, it has 4 Se at 2.66 Å, where Zn had 4 Se at 2.47 Å.", "At a charge of −2 it can rearrange, but the best such structure that was found misses being stable by 0.56 eV where it comes nearest: it has 4 Se at 2.71 to 3.28 Å and 2 Mg at 3.01 Å, where Zn had 4 Se at 2.47 Å, and lies 0.9 Å off the site.", "The defect's own relaxation in DD-RSH-CAM gained 0.01 eV at +2, 0.03 eV at +1, 0.01 eV at 0, 0.01 eV at −1 and 0.01 eV at −2.", "Of that relaxation, 0.12 eV is the correction for the cell's size, mostly for the ions' polarisation beyond it. The motion and its forces are only those within the cell. By the forces that set off that motion, the phonons' mean energy is 27 meV, and so the Huang–Rhys factor is 27. That makes the band 0.32 eV wide at half its height in the cold, and 0.47 eV at 300 K. The two states' parabolas cross 0.55 eV up, which is the classical barrier to capture without light. Any error in DD-RSH-CAM's gap passes into these energies. Stiff modes rule the phonons' mean energy, so the Huang–Rhys factor is a lower bound. This hybrid's light, as it's calculated here, wasn't checked against measurement.", "The charge +1 is stable by only 0.10 eV, which is within this method's error, so it may not be stable at all."]}, "run_times": ["HSE06 single point, with a search for lower states, in our DFT code, 2 runs (48 atoms): 129 to 420 s each on 8 vCPUs (AMD EPYC, Intel Xeon).", "HSE06 relaxation, with a search for lower states, in our DFT code, 6 runs (48 atoms): 86 to 998 s each on 8 vCPUs (AMD EPYC, Intel Xeon).", "HSE06 band edges of the host in our DFT code (4 atoms): 5 s on 16 vCPUs (AMD EPYC).", "HSE06 relaxation of the host's own cell in our DFT code (4 atoms): 27 s on 8 vCPUs (Intel Xeon).", "HSE06 band edges of the host in our DFT code (4 atoms): 19 s on 8 vCPUs (Intel Xeon).", "DD-RSH-CAM single point, with a search for lower states, in our DFT code, 2 runs (48 atoms): 212 to 221 s each on 8 vCPUs (AMD EPYC).", "DD-RSH-CAM relaxation, with a search for lower states, in our DFT code, 6 runs (48 atoms): 173 to 1,826 s each on 8 vCPUs (AMD EPYC, Intel Xeon).", "DD-RSH-CAM band edges of the host in our DFT code (4 atoms): 6 s on 16 vCPUs (AMD EPYC).", "DD-RSH-CAM relaxation of the host's own cell in our DFT code (4 atoms): 16 s on 8 vCPUs (Intel Xeon).", "DD-RSH-CAM band edges of the host in our DFT code (4 atoms): 14 s on 8 vCPUs (Intel Xeon).", "HSE06 single point of a reference in our DFT code, 2 runs (2 atoms): 15 to 16 s each on 8 vCPUs (AMD EPYC).", "r²SCAN+rVV10 single point, with a search for lower states, in our DFT code, 4 runs (48 atoms): 37 to 264 s each on 8 vCPUs (AMD EPYC, Intel Xeon).", "r²SCAN+rVV10 single point of a reference in our DFT code, 2 runs (2 atoms): 3 to 4 s each on 8 vCPUs (AMD EPYC).", "G₀W₀ of the host in our DFT code (4 atoms): 22 s on 16 vCPUs (Intel Xeon).", "G₀W₀ of a doped supercell in our DFT code, 2 runs (48 atoms): 132 to 289 s each on 16 vCPUs (AMD EPYC, Intel Xeon)."]}